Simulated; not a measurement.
{"formula": "Cd2(SO4)(OH)2", "space_group": "C2/c", "property": "point defect", "of": {"defect": "interstitial Li"}, "method": {"name": "HSE06 supercell at one k-point, with the atoms held where r²SCAN left them after a search in PBEsol, and corrected for its size", "program": "VASP 6.6.1, with our DFT code for the band gap and the permittivities, and pydefect 0.10.1 for the correction"}, "notes": ["Charges from +1 to −1 were calculated, in a supercell of 88 atoms whose images lie 10.1 Å apart. There, at one mean-value k-point, away from Γ, VASP relaxed seven defect structures with PBEsol, and then, with r²SCAN, the best at each charge that the defect held. A relaxation stops, often at its first step in the second functional, once it is predicted to gain under 4 meV more in the first or 8 meV in the second, and that gain is counted. One that runs out of steps may have up to 50 meV left. The size correction (after Kumagai and Oba) uses a static permittivity of 7.0 to 8.1 by axis.", "Only its likeliest places were calculated, so a lower one may have been missed. Only the nearest neighbours are listed, so longer bonds may be left out.", "The remaining notes are on the crystal's structure and ground state.", "The gap in r²SCAN is typically 20 to 30% too narrow, by our tests."], "caution": "Some of these results are doubtful; see the notes after them.", "structure": {"cell": {"a": 11.602, "b": 7.753, "c": 6.485, "beta": 116.74}, "sites": [["Cd", "8f", 0.2487, 0.0974, 0.1866], ["H", "8f", 0.0904, 0.1398, 0.6931], ["S", "4e", 0, 0.3132, 0.25], ["O", "8f", 0.0417, 0.2056, 0.108], ["O", "8f", 0.1093, 0.4248, 0.4058], ["O", "8f", 0.1816, 0.1335, 0.7995]], "relaxed_in": "r²SCAN", "starting_structure": "a calculated one from the Materials Project"}, "values": {"host_band_gap_eV": 4.57, "stable_charges": [1, 0], "further_charges_may_be_stable": true, "transition_levels": [{"charges": "+1/0", "above_valence_band_eV": 4.47, "below_conduction_band_eV": 0.1, "kind": "shallow donor"}]}, "ground_state": {"method": "r²SCAN", "program": "our DFT code", "energy_above_hull_meV_per_atom": 0, "magnetic_order": "none"}, "notes_on_the_results": {"notes": ["VASP then ran HSE06 on two of the defect's structures and on the perfect cell, with the atoms held. Those are the states that were stable in r²SCAN or might become so, and the hybrid hasn't tested any other charge. The valence-band top is the perfect cell's highest level, moved by r²SCAN's step from its k-point to the true top, and the gap of 4.6 eV is HSE06's by our DFT code.", "As the Fermi level rises through the gap, the defect's charge goes from +1 to 0. (+1/0) is shallow: no deeper state of its electron was found, and a hydrogen-like model with a calculated band mass of 0.42 free-electron masses binds it by roughly 0.098 eV. No negative state was found to be stable in the gap (but no starting structure put a second electron into the first one's distortion).", "Counting from the valence-band top, the study from r²SCAN's energies, in the same gap, has (+1/0) at 4.34 eV. That study's energy at a charge of 0 isn't plain r²SCAN's, whose self-interaction tends to spread a carrier. The trapped electron's energy is taken from its orbital, as calculated in the same structure without that carrier. Not all of that study's levels are settled.", "At a charge of +1, it has 3 O at 1.85 to 2.01 Å and 1 H at 2.17 Å.", "A shallow level's depth isn't the hybrid's own, since the model takes its mass and permittivity from the study in r²SCAN. HSE06 often makes so wide a gap too narrow, by a few tenths of an eV or, in the widest, by over 2 eV, so levels may lie further from one edge or both than is given, and one just inside the true gap may be missed."], "on_the_method": {"known_error": "This sort of defect wasn't checked systematically, but donors' levels deeper than 0.1 eV were 0.3 eV from measured ones on average, and anion vacancies' 0.5 eV."}}, "run_times": {"this_property": ["Our DFT code, r²SCAN single point (22 atoms, 36 k-points): 15 s on 4 vCPUs (Intel Xeon).", "Our DFT code, HSE06 single point with band energies (22 atoms, 3×3×3 k-mesh, bands at 1 k-point): 52 s on 16 vCPUs (AMD EPYC).", "Our DFT code, r²SCAN single point with band energies (22 atoms, 75 k-points, bands at 4 k-points): 21 s on 4 vCPUs (Intel Xeon).", "Our DFT code, r²SCAN DFPT Γ-point phonons, permittivity and Born charges with their ground state (22 atoms, 36 k-points, further k-points of its own for the field's response): 46 s on 16 vCPUs (AMD EPYC).", "pydefect, finite-size charge corrections, 13 runs: 2 to 4 s each on 4 vCPUs, summing to 39 s.", "Its runs, timed or not, include those on the perfect crystal, and the semilocal search for the defect's structures."]}}